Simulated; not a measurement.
{"formula": "ScZrPTe", "space_group": "R3m", "property": "optical response and colour of a metal", "method": {"name": "r²SCAN", "program": "dft", "known_error": "In our tests on 21 metals, its reflectance near 633 nm missed the measured one by 4 percentage points in the median, but by 19 to 28 in copper, TiN and AuAl₂, and in an earlier test by 38 in VN."}, "notes": ["The spectrum is that of independent particles, without local fields or spin–orbit coupling. The free electrons' damping isn't calculated, but taken as 0.1 eV. The transitions between bands are smeared by 0.1 eV, and their lifetimes, which would smooth peaks and dips, are left out.", "A reflectance is a flat surface's at normal incidence, and the colour is that of its mirror reflection in daylight. They and ε are means over polarisations. The film is free-standing and has that mean ε, and the sunlight is AM1.5G. The sphere is far smaller than the wavelength, and a value for a range is a mean over photon energy. The dip is the lowest clear local minimum from 390 to 750 nm, and its place is only rough."], "caution": "Some of these results are doubtful; see the notes after them.", "values": {"unscreened_plasma_energy_of_free_electrons_eV": null, "polarisation_of_plasmon_and_onset": "none, as they are those of the mean ε", "lowest_plasmon_eV": null, "interband_onset_eV": null, "reflectance_percent": {"450 nm": 37, "550 nm": 37, "633 nm": 39, "650 nm": 41}, "permittivity_at_633_nm": {"ε1": 3.6, "ε2": 9.8}, "dip_in_reflectance": {"wavelength_nm": 580, "reflectance_percent": 37}, "interband_ε2": {"0.5 eV": 67, "0.75 eV": 37, "1 eV": 27, "1.25 eV": 21, "1.5 eV": 17, "2 eV": 9.7, "3 eV": 12, "5 eV": 7.8}, "colour_CIELAB": {"L*": 68, "a*": 1, "b*": 0, "C*": 1}, "sunlight_absorbed_by_an_opaque_piece_percent": 52, "daylight_through_a_10_nm_film_percent": 38, "width_of_hyperbolic_range_eV": 0.0, "absorption_of_a_small_sphere_in_water_um2_per_um3": {"400 to 700 nm": 15, "700 to 1350 nm": 7.2}, "mean_interband_ε2_from_800_to_2500_nm": 30}, "structure": {"cell": {"a": 3.838, "c": 20.426}, "sites": [["Sc", "3a", 0, 0, 0], ["Zr", "3a", 0, 0, 0.2001], ["P", "3a", 0, 0, 0.5992], ["Te", "3a", 0, 0, 0.7682]], "relaxed_in": "r²SCAN", "starting_structure": "a calculated one from the Alexandria database"}, "ground_state": {"method": "r²SCAN", "program": "dft", "energy_above_hull_meV_per_atom": 68, "magnetic_order": "none"}, "notes_on_the_results": {"notes": ["In this method it is a semimetal, whose few free carriers depend on how the Fermi level is smeared. Their plasma energy comes out about 1.2 eV (1.3 across c and 0.9 along c), which is too rough to count as a value, and the plasmon gets none either.", "Up to 8 eV, the mean ε₂ of the transitions between bands has a local peak of 13 at 3.8 eV. It is already over 1 at 0.3 eV, the lowest energy that is looked at, so no onset is given.", "The absorption of a small sphere of it in water has no strong, clear peak between 0.5 and 5 eV, but rises to 55 μm² per μm³ by 5 eV. The sphere's plasmon needs ε₁ near −3.5 and a small ε₂.", "From 4.11 eV to 5.63 eV, ε₁ is negative for one polarisation and positive for another, and that is the widest of several such stretches. But to count as hyperbolic it has to be larger in size than ε₂ in both, and no such range is 0.05 eV wide. Within that stretch it comes nearest at 5.39 eV, where ε is 0.98 + 7.3i across c and −0.91 + 7.0i along c.", "The remaining notes are on the crystal's structure and ground state.", "The ground state's bands, in r²SCAN, touch or overlap only slightly, and that functional can close a real gap."]}, "run_times": {"this_property": ["r²SCAN single point with independent-particle optics (4 atoms, 864 k-points, 59 bands, k·p interpolation between the k-points): 42 s on 4 vCPUs (AMD EPYC)."]}}